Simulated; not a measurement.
{"conductor": "NbAs (TaAs type)", "space_group": "I4_1md (109)", "shape": "a free-standing (112) film whose faces are the two unlike sides of one cut, with the upper ending in Nb", "atoms_in_the_bare_cut's_repeat": "Nb26As26", "nominal_thickness_nm_at_r²SCAN's_lattice": 2.94, "series": ["The (112) films of NbAs (TaAs type) whose faces are the two unlike sides of one cut, with the upper ending in Nb", "Conductors' bare films of about 3 nm in thickness"], "about": "The ballistic conductance counts the channels that are open along the current, with the atoms at rest. It's the most that this perfect periodic structure could pass, with ideal contacts, and isn't a resistivity: a real line conducts far less once it's longer than a mean free path, and roughness can scatter its surface's states most.", "method": "Plane-wave PAW DFT in VASP, in PBEsol and RPBE, at 450 eV, with the datasets As and Nb_pv, about 15 Å of vacuum and no dipole correction. The structure is r²SCAN's, and in PBEsol and RPBE it's scaled evenly to that method's own bulk volume, without being relaxed again. The self-consistent run, which gives the work function, has a Gaussian smearing of 0.06 eV, and k-points that span 60 Å or more. In its fixed potential we took the bands and their slopes at 120 k-points in PBEsol. Our own script then continued each level linearly across its cell of that mesh, found the chemical potential at 300 K, and averaged the number of open channels over the electrons' energies. The bulk's values are calculated likewise, along the same direction, with our tests' finer mesh and shorter step, which may still leave them a few per cent too high. The nominal thickness is that of a layer that holds the conductor's atoms at the bulk's mean volume for an atom. The excess energy is at 0 K, over as much of the bulk crystal as its atoms make. 1 fΩ m² is 10⁻¹⁵ Ω m², and one quantum is 77.5 µS.", "structure_found_by": "It's a flat cut through the crystal. It keeps r²SCAN's bulk lattice along its plane, in the shortest repeat. PBEsol relaxed all its atoms, both as cut and from a shaken start with no symmetry. The shaken one ended no lower, to within 13 meV, so r²SCAN then relaxed the other. Longer repeats and other packings weren't searched, so it needn't be the lowest form, and a real film might reconstruct or break up. r²SCAN's relaxation has 0.1 eV of smearing, and k-points that span 40 Å or more. With those it also tried a start with parallel moments and one with mixed signs. The cell is 0.147 eV lower with moments, so it was relaxed again with them, and the other methods start from those. Each method's final run also started from larger moments, whose state is taken, with no further relaxation, if it's over 3 meV lower. Another magnetic order may be lower still.", "tests": "Our sums gave free electrons' exact conductance within 1% in one, two and three dimensions, but they can miscount at a node or a small gap, usually upwards, unless the mesh there is very fine. Several metals' bulk conductances are within about 1% of those that a second code, our DFT code, gave by another method, and CoSi's and CuAl2's within 3%. A finer mesh moved most tested bulks' by at most about 1%. In seven films, of Cu, Ru, Mo, NiAl, MoP, CoSi and NbAs, a cutoff of 600 eV, 5 Å more vacuum, denser k-points or a finer mesh for the bands moved r²SCAN's conductance by at most 1.1%, its excess energy by 0.4% and its work function by 0.03 eV (0.7%). ", "lab_check": "The conductance hasn't been checked against measurements. The work functions missed our check, on 24 clean faces of ten elements, in films of 1.5 nm or more, against Derry, Kern and Worth's recommended values (as arXiv:1902.07811 quotes them). On average r²SCAN's were 0.28 eV (5.9%) off, PBEsol's 0.20 eV (4.2%) and RPBE's 0.41 eV (8.7%), mostly too low, where our mark was 5%. Their changes between faces were 38 to 43% off, against a mark of 35%, though about 89% had the right sign.", "doubts": ["Some of these results are doubtful; see the notes after them."], "results": {"r²SCAN": {"no_result": "A run in r²SCAN gave no result, as it passed its time limit."}, "PBEsol": {"lengths_scaled_by": 0.9915, "ballistic_conductance_along": {"[1-10]": {"in_quanta_of_2e2_over_h_per_nm_of_width": 3.89, "per_area_of_the_cross_section_per_fOhm_m2": 0.103, "the_bulk's_per_fOhm_m2": 0.0565, "over_the_bulk's": 1.83, "quanta_with_the_chemical_potential_shifted_by_eV": {"-0.2": 3.94, "-0.1": 4.3, "+0.1": 3.94, "+0.2": 4.7}, "percent_in_the_up_spin": 43, "conductivity_over_the_bulk's_if_all_states_had_one_lifetime": 0.655}, "[11-1]": {"in_quanta_of_2e2_over_h_per_nm_of_width": 3.53, "per_area_of_the_cross_section_per_fOhm_m2": 0.0937, "the_bulk's_per_fOhm_m2": 0.0316, "over_the_bulk's": 2.96, "quanta_with_the_chemical_potential_shifted_by_eV": {"-0.2": 3.72, "-0.1": 3.83, "+0.1": 4.21, "+0.2": 5.58}, "percent_in_the_up_spin": 49, "conductivity_over_the_bulk's_if_all_states_had_one_lifetime": 1.52}}, "density_of_states_at_the_chemical_potential_per_eV_and_atom_of_the_conductor": 0.293, "the_bulk's_density_of_states": 0.0483, "mean_of_the_two_faces'_work_functions_eV": 4.17, "excess_energy_eV_per_atom": 0.152, "excess_energy_per_nominal_surface_J_m2": 2.05, "moments_in_the_atoms'_spheres_muB": {"least": 0.0, "most": 0.14, "sum": 0.28}}, "RPBE": {"lengths_scaled_by": 1.0074, "ballistic_conductance_along": {"[1-10]": {"in_quanta_of_2e2_over_h_per_nm_of_width": 3.12, "per_area_of_the_cross_section_per_fOhm_m2": 0.0815, "the_bulk's_per_fOhm_m2": 0.0556, "over_the_bulk's": 1.47, "quanta_with_the_chemical_potential_shifted_by_eV": {"-0.2": 3.42, "-0.1": 2.15, "+0.1": 3.47, "+0.2": 5.07}, "percent_in_the_up_spin": 52, "conductivity_over_the_bulk's_if_all_states_had_one_lifetime": 0.408}, "[11-1]": {"in_quanta_of_2e2_over_h_per_nm_of_width": 3.95, "per_area_of_the_cross_section_per_fOhm_m2": 0.103, "the_bulk's_per_fOhm_m2": 0.0312, "over_the_bulk's": 3.31, "quanta_with_the_chemical_potential_shifted_by_eV": {"-0.2": 3.65, "-0.1": 2.98, "+0.1": 3.7, "+0.2": 5.49}, "percent_in_the_up_spin": 54, "conductivity_over_the_bulk's_if_all_states_had_one_lifetime": 1.68}}, "density_of_states_at_the_chemical_potential_per_eV_and_atom_of_the_conductor": 0.363, "the_bulk's_density_of_states": 0.0529, "mean_of_the_two_faces'_work_functions_eV": 3.97, "excess_energy_eV_per_atom": 0.12, "excess_energy_per_nominal_surface_J_m2": 1.57, "moments_in_the_atoms'_spheres_muB": {"least": -0.02, "most": 0.72, "sum": 1.42}}, "PBEsol+SOC": {"no_result": "It's magnetic in PBEsol, and we added spin–orbit coupling only where there are no moments."}}, "agreement_on_the_conductance_per_area": {"[1-10]": {"range_across_methods_as_percent_of_their_mean": 23, "it_is": "above the bulk's in every method"}, "[11-1]": {"range_across_methods_as_percent_of_their_mean": 10, "it_is": "above the bulk's in every method"}}, "inside_the_film": {"about": "In r²SCAN.", "layers": 26, "spacings_of_the_top_layers_in_the_bulk_and_here_A": [[0.372, -0.079], [1.893, 2.055], [0.372, 0.508]]}, "structure_in_r²SCAN": {"repeat_A": [[4.9062, 0.0, 0.0], [0.0, 6.3826, 0.0]], "currents'_directions": {"[1-10]": [1.0, 0.0, 0.0], "[11-1]": [0.0, -1.0, 0.0]}, "atoms_A": [["As", 3.763, 5.564, 7.376], ["As", 2.37, 2.373, 7.376], ["Nb", 1.268, 4.655, 7.957], ["Nb", -0.041, 1.463, 7.957], ["As", 1.208, 0.112, 9.753], ["As", 0.019, 3.304, 9.753], ["Nb", 3.669, 5.585, 10.065], ["Nb", 2.464, 2.394, 10.065], ["As", 3.682, 1.043, 11.994], ["As", 2.451, 4.235, 11.994], ["Nb", 1.225, 0.145, 12.386], ["Nb", 0.002, 3.336, 12.386], ["As", 1.228, 1.98, 14.269], ["As", -0.002, 5.172, 14.269], ["Nb", 3.68, 1.088, 14.637], ["Nb", 2.453, 4.279, 14.637], ["As", 3.68, 2.926, 16.532], ["As", 2.453, 6.117, 16.532], ["Nb", 1.227, 2.033, 16.906], ["Nb", 0.0, 5.224, 16.906], ["As", 1.228, 3.872, 18.797], ["As", -0.001, 0.681, 18.797], ["Nb", 3.68, 2.979, 19.17], ["Nb", 2.452, 6.171, 19.17], ["As", 3.681, 4.818, 21.063], ["As", 2.452, 1.627, 21.063], ["Nb", 1.227, 3.925, 21.434], ["Nb", -0.001, 0.734, 21.434], ["As", 1.227, 5.764, 23.327], ["As", -0.001, 2.573, 23.327], ["Nb", 3.68, 4.871, 23.7], ["Nb", 2.453, 1.679, 23.7], ["As", 3.68, 0.326, 25.596], ["As", 2.453, 3.518, 25.596], ["Nb", 1.226, 5.815, 25.962], ["Nb", 0.0, 2.624, 25.962], ["As", 1.229, 1.271, 27.851], ["As", -0.002, 4.463, 27.851], ["Nb", 3.679, 0.378, 28.237], ["Nb", 2.454, 3.57, 28.237], ["As", 3.673, 2.218, 30.15], ["As", 2.459, 5.409, 30.15], ["Nb", 1.225, 1.318, 30.472], ["Nb", 0.002, 4.509, 30.472], ["As", 1.244, 3.161, 32.328], ["As", -0.017, -0.03, 32.328], ["Nb", 3.678, 2.27, 32.836], ["Nb", 2.455, 5.461, 32.836], ["As", 3.66, 4.104, 34.891], ["As", 2.472, 0.913, 34.891], ["Nb", 1.191, 3.204, 34.812], ["Nb", 0.035, 0.012, 34.812]], "their_moments_muB": [-0.01, -0.01, 0.0, 0.0, -0.01, -0.01, 0.0, 0.0, 0.01, 0.01, 0.0, 0.0, 0.0, 0.0, 0.0, 0.0, 0.0, 0.0, 0.0, 0.0, 0.0, 0.0, 0.0, 0.0, 0.0, 0.0, 0.0, 0.0, 0.0, 0.0, 0.0, 0.0, 0.01, 0.01, 0.0, 0.0, 0.0, 0.0, 0.0, 0.0, 0.02, 0.02, -0.01, -0.01, -0.02, -0.02, -0.03, -0.03, 0.9, 0.9]}, "notes_on_the_results": {"doubts": ["It has moments in r²SCAN, unlike the bulk in these runs. r²SCAN tends to overestimate a metal's moments, so they may be too large or spurious.", "The methods differ by over half on the largest moment, which is part of their spread."]}, "run_times": ["r²SCAN relaxation of a bulk crystal, in VASP, 2 runs (4 atoms): 49 to 277 s each on 16 vCPUs (AMD EPYC).", "r²SCAN bands of a bulk crystal, in VASP (4 atoms): 8,225 s on 32 vCPUs (AMD EPYC).", "PBEsol relaxation of a bulk crystal, in VASP, 2 runs (4 atoms): 22 to 97 s each on 16 vCPUs (AMD EPYC, Intel Xeon).", "PBEsol bands of a bulk crystal, in VASP (4 atoms): 2,937 s on 32 vCPUs (AMD EPYC).", "RPBE relaxation of a bulk crystal, in VASP, 2 runs (4 atoms): 27 to 112 s each on 16 vCPUs (AMD EPYC, Intel Xeon).", "RPBE bands of a bulk crystal, in VASP (4 atoms): 5,113 s on 32 vCPUs (AMD EPYC).", "PBEsol bands with spin–orbit coupling of a bulk crystal, in VASP (4 atoms): 16,429 s on 32 vCPUs (AMD EPYC).", "PBEsol relaxation of a film, in VASP, 2 runs (52 atoms): 7,369 to 13,950 s each on 32 vCPUs (Intel Xeon).", "r²SCAN relaxation of a film, in VASP, 2 runs (52 atoms): 16,190 to 22,699 s each on 32 vCPUs (AMD EPYC).", "r²SCAN single point of a film, in VASP, 3 runs (52 atoms): 8,827 to 24,072 s each on 32 vCPUs (AMD EPYC, Intel Xeon).", "relaxation in VASP, with no result as it passed its time limit: 43,204 s on 32 vCPUs (AMD EPYC).", "r²SCAN relaxation of a film, in VASP, which ended unfinished (52 atoms): 31,024 s on 32 vCPUs (AMD EPYC).", "single point or bands in VASP, with no result as it passed its time limit, 2 runs: 60,004 s each on 32 vCPUs (AMD EPYC, Intel Xeon).", "r²SCAN single point of a bulk crystal, in VASP (4 atoms): 578 s on 16 vCPUs (AMD EPYC).", "PBEsol bands of a film, in VASP (52 atoms): 21,244 s on 32 vCPUs (Intel Xeon).", "PBEsol single point of a film, in VASP (52 atoms): 6,547 s on 32 vCPUs (Intel Xeon).", "PBEsol single point of a bulk crystal, in VASP (4 atoms): 184 s on 16 vCPUs (AMD EPYC).", "RPBE bands of a film, in VASP (52 atoms): 21,525 s on 32 vCPUs (Intel Xeon).", "RPBE single point of a film, in VASP (52 atoms): 6,410 s on 32 vCPUs (Intel Xeon).", "RPBE single point of a bulk crystal, in VASP (4 atoms): 265 s on 16 vCPUs (AMD EPYC)."]}